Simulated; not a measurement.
{"formula": "InN", "crystal": "InN", "space_group": "P6_3mc", "property": "how much a point defect lowers the lattice thermal conductivity", "of": {"defect": "Al on In's site", "site": "2b (0.3333, 0.6667, -0.0022)", "charge": 0, "unpaired_electrons": 0, "guest's_distance_from_that_site_in_r²SCAN_Å": 0.01, "masses_amu": {"Al": 27.0, "In": 114.8}, "1e20_per_cm3_as_percent_of_the_atoms": 0.16}, "series": ["Defects on In's site in InN, at a charge of 0, as scatterers of heat", "Al on In's site in InN, at each charge, as a scatterer of heat", "Al on In's site in different crystals, at a charge of 0, as a scatterer of heat"], "method": {"programs": "VASP 6.6.1 for the forces, phono3py 4.13 for three-phonon scattering and the Boltzmann equation, FourPhonon 1.3 for four-phonon scattering, and our own scripts for the sum over the three lowest branches, isotope scattering (by Tamura's formula), relaxations, force constants and T-matrix", "steps": ["The defect's spin and starting structure were taken from a separate search of ours in VASP, among several structures. By that search's energies in r²SCAN, set against HSE06's band edges, this is its stable charge for Fermi levels from 0 to 0.68 eV above the valence-band top, in a gap of 0.68 eV.", "It was relaxed in r²SCAN in supercells of 72 and 192 sites, and from r²SCAN's structure in HSE06 and in PBEsol in 72, each at that method's own lattice constants. Since one k-point can distort a defect in the small supercell, r²SCAN relaxed it there with 3 symmetric ones, and the force that one alone then leaves was taken out of the other two methods' relaxations. Its distances and stretching constants are given for the large supercell in r²SCAN, and for the small one in the other two.", "In each of those, force constants were calculated for the guest and its first neighbours, and for any far-moved or spin-bearing atoms and their neighbours, by moves of ±0.02 Å, with symmetry used for equivalent atoms. In r²SCAN's small supercell that was done for the nearest 18 atoms, out to about the second neighbours, and every method takes the outer ones' part from there. HSE06 and PBEsol take the change from the small supercell to the large one from r²SCAN. Further out, to about 10 Å, the change in the force constants comes from the defect's strain and the pure crystal's third-order constants.", "Each phonon's rate of scattering is the T-matrix's, which holds to all orders for one defect in an endless crystal (after Mingo and others, 2010). It's averaged over the defect's orientations, multiplied by the concentration, and added to the phonon's other rates. A rate that is given for a frequency is a weighted mean over the phonons within about 12% of it, each scaled to it as the fourth power (or within about 20% and as the square, for the pure crystal's). So near a sharp resonance it can be far from the rate at that very frequency. Mass and bonds interfere, so their separate parts don't add up to the whole. A resonance here is a frequency at which one scattering channel's phase shift rises through an odd multiple of π/2, where that channel scatters as strongly as it can. It may be sharp or very broad, and is counted only if the shift goes on by at least 0.1π before it falls back. The shifts are found with the crystal's spectrum smoothed over about 0.2% of its highest frequency, so a resonance that needs a sharper feature of that spectrum, such as a flat band's edge, isn't counted. In 200 tests on coarser grids of frequencies and wavevectors, 96% gave the same result within 3%. In the others the lowest resonance moved by up to 60%, or was found on only one grid.", "The pure crystal was relaxed in each method, at 0 K and with no thermal expansion. HSE06's was relaxed in r²SCAN with the hybrid's change in the forces and stress added, as found in a supercell of 72 atoms.", "Its harmonic force constants come from moving each atom by ±0.02 Å, in r²SCAN in a supercell of 192 atoms. HSE06's and PBEsol's are those, plus the method's own difference from r²SCAN in 72 atoms. Each supercell has one k-point, away from Γ, and a cutoff of 420 eV. The dipoles' long-range part has VASP's Born charges in PBEsol, and the electronic permittivity in HSE06 from our DFT code. It's multiplied by 1.08 in HSE06 and 0.89 in PBEsol, as fitted to their distant force constants.", "Its third- and fourth-order constants were fitted to the forces in small, randomly shaken supercells, in r²SCAN and in PBEsol. HSE06 has no fit of its own. It takes r²SCAN's, with the third order multiplied by 1.02, the ratio of the two methods' cubic forces in one shaken supercell.", "The conductivity is the lattice's alone, with three-phonon, four-phonon and natural isotope scattering, and is a mean over directions unless one is named. Relaxation times were summed over a mesh of 10,625 wavevectors, except in the three lowest branches, which our own script summed over 6,000 distinct ones that crowd towards Γ. There the three- and four-phonon rates are interpolated, with the three-phonon ones near Γ calculated on meshes two and four times as fine. For longer waves than were calculated, both are taken to fall as the square of the frequency. What the full solution of the Boltzmann equation adds to the relaxation times' result was taken from a mesh of 2,025 wavevectors, and the tunnelling between branches was added."], "known_error": "This method missed our pass mark against measurements at 300 K. For 11 impurities that give few free carriers, r²SCAN's added thermal resistivity is typically off by a factor of 1.6, either way, where the mark was 1.5. The worst three are off by 2.5 to 3, and the conductivity itself typically by 22%. Of 21 pairs of their samples that differ clearly, 15 are in the right order. A twelfth impurity gave no result. The change in the force constants is cut off beyond the nearest atoms, in every method alike. Against r²SCAN's own forces for a frozen sound wave, on ten dopants, that put the bonds' part of the scattering off by about 10% in the middle of the acoustic band, and by a typical factor of 1.5 (2.7 at worst) at the lowest frequencies tested, either way. Against published calculations of 12 defects, r²SCAN's added resistivity is within 40% for nine. For three shallow dopants it's about two to four times smaller than theirs, which we haven't explained."}, "results": {"r²SCAN": {"mean_conductivity_at_300_K_W_per_m_K": {"pure": 114, "1e17 per cm³": 114, "1e18 per cm³": 112, "1e19 per cm³": 99.1, "1e20 per cm³": 61.3, "1e21 per cm³": 22.6}, "defects_per_cm3_that_lower_it_by": {"a tenth": 7.1e+18, "half": 1.3e+20}, "with_1e20_defects_per_cm3": {"fall_at_300_K_percent": 46, "added_thermal_resistivity_at_300_K_m_K_per_kW": 7.5, "conductivity_at_300_K_with_part_of_the_scattering_W_per_m_K": {"the change of mass alone": 67.7, "the change of the bonds alone": 79.8}, "other_conductivities_W_per_m_K": {"across c, at 300 K": {"pure": 111, "with_defects": 60.0}, "along c, at 300 K": {"pure": 120, "with_defects": 64.1}, "at 200 K": {"pure": 196, "with_defects": 88.0}, "at 400 K": {"pure": 78.2, "with_defects": 47.3}, "at 600 K": {"pure": 46.4, "with_defects": 32.5}, "with boundaries that limit free paths to 20 nm, at 300 K": {"pure": 12.7, "with_defects": 9.88}, "with boundaries that limit free paths to 100 nm, at 300 K": {"pure": 35.3, "with_defects": 21.5}, "with boundaries that limit free paths to 1000 nm, at 300 K": {"pure": 80.0, "with_defects": 40.9}}, "below_which_half_of_the_heat_is_carried_by_relaxation_times_at_300_K": {"frequency_THz": {"pure": 2.7}, "free_path_nm": {"pure": 260}}, "mean_scattering_rates_of_phonons_at_300_K_per_ns": {"0.5 THz": {"by_the_defects": 0.02, "by_their_mass_alone": 0.011, "by_their_bonds_alone": 0.0084, "in_the_pure_crystal": 1.4}, "1 THz": {"by_the_defects": 0.31, "by_their_mass_alone": 0.17, "by_their_bonds_alone": 0.13, "in_the_pure_crystal": 3.0}, "1.5 THz": {"by_the_defects": 1.5, "by_their_mass_alone": 0.81, "by_their_bonds_alone": 0.71, "in_the_pure_crystal": 5.3}, "2 THz": {"by_the_defects": 4.7, "by_their_mass_alone": 2.4, "by_their_bonds_alone": 2.4, "in_the_pure_crystal": 11}, "3 THz": {"by_the_defects": 34, "by_their_mass_alone": 19, "by_their_bonds_alone": 26, "in_the_pure_crystal": 38}, "4 THz": {"by_the_defects": 58, "by_their_mass_alone": 48, "by_their_bonds_alone": 40, "in_the_pure_crystal": 25}}}, "lowest_resonance": {"frequency_THz": 5.0}, "the_guest's_neighbours": [{"to": "4 N", "distance_Å": 1.94, "stretching_constant_eV_per_Å2": 6.5}], "In's_neighbours_in_the_pure_crystal": [{"to": "3 N", "distance_Å": 2.16, "stretching_constant_eV_per_Å2": 7.0}, {"to": "1 N", "distance_Å": 2.17, "stretching_constant_eV_per_Å2": 6.5}], "principal_stiffnesses_against_moving_that_atom_alone_eV_per_Å2": {"Al": [16.6, 16.6, 16.7], "In in the pure crystal": [13.9, 14.7, 14.7]}}, "HSE06": {"mean_conductivity_at_300_K_W_per_m_K": {"pure": 128, "1e17 per cm³": 128, "1e18 per cm³": 125, "1e19 per cm³": 110, "1e20 per cm³": 68.7, "1e21 per cm³": 26.3}, "defects_per_cm3_that_lower_it_by": {"a tenth": 6.5e+18, "half": 1.2e+20}, "with_1e20_defects_per_cm3": {"fall_at_300_K_percent": 46, "added_thermal_resistivity_at_300_K_m_K_per_kW": 6.7, "conductivity_at_300_K_with_part_of_the_scattering_W_per_m_K": {"the change of mass alone": 74.5, "the change of the bonds alone": 91.9}, "other_conductivities_W_per_m_K": {"across c, at 300 K": {"pure": 126, "with_defects": 67.6}, "along c, at 300 K": {"pure": 132, "with_defects": 70.8}, "at 200 K": {"pure": 221, "with_defects": 99.6}, "at 400 K": {"pure": 87.6, "with_defects": 52.7}, "at 600 K": {"pure": 52.0, "with_defects": 36.2}, "with boundaries that limit free paths to 20 nm, at 300 K": {"pure": 13.3, "with_defects": 10.4}, "with boundaries that limit free paths to 100 nm, at 300 K": {"pure": 37.6, "with_defects": 22.7}, "with boundaries that limit free paths to 1000 nm, at 300 K": {"pure": 87.7, "with_defects": 44.2}}, "below_which_half_of_the_heat_is_carried_by_relaxation_times_at_300_K": {"frequency_THz": {"pure": 2.8}, "free_path_nm": {"pure": 280}}, "mean_scattering_rates_of_phonons_at_300_K_per_ns": {"0.5 THz": {"by_the_defects": 0.016, "by_their_mass_alone": 0.01, "by_their_bonds_alone": 0.0054, "in_the_pure_crystal": 1.1}, "1 THz": {"by_the_defects": 0.25, "by_their_mass_alone": 0.15, "by_their_bonds_alone": 0.088, "in_the_pure_crystal": 2.6}, "1.5 THz": {"by_the_defects": 1.2, "by_their_mass_alone": 0.72, "by_their_bonds_alone": 0.48, "in_the_pure_crystal": 4.8}, "2 THz": {"by_the_defects": 3.8, "by_their_mass_alone": 2.1, "by_their_bonds_alone": 1.7, "in_the_pure_crystal": 9.6}, "3 THz": {"by_the_defects": 28, "by_their_mass_alone": 16, "by_their_bonds_alone": 21, "in_the_pure_crystal": 38}, "4 THz": {"by_the_defects": 53, "by_their_mass_alone": 43, "by_their_bonds_alone": 34, "in_the_pure_crystal": 25}}}, "lowest_resonance": {"frequency_THz": 5.1}, "the_guest's_neighbours": [{"to": "1 N", "distance_Å": 1.94, "stretching_constant_eV_per_Å2": 6.2}, {"to": "3 N", "distance_Å": 1.95, "stretching_constant_eV_per_Å2": 5.6}], "In's_neighbours_in_the_pure_crystal": [{"to": "4 N", "distance_Å": 2.16, "stretching_constant_eV_per_Å2": 6.9}], "principal_stiffnesses_against_moving_that_atom_alone_eV_per_Å2": {"Al": [16.4, 16.4, 16.4], "In in the pure crystal": [14.2, 15.1, 15.1]}}, "PBEsol": {"mean_conductivity_at_300_K_W_per_m_K": {"pure": 109, "1e17 per cm³": 108, "1e18 per cm³": 107, "1e19 per cm³": 95.4, "1e20 per cm³": 60.0, "1e21 per cm³": 22.4}, "defects_per_cm3_that_lower_it_by": {"a tenth": 7.7e+18, "half": 1.3e+20}, "with_1e20_defects_per_cm3": {"fall_at_300_K_percent": 45, "added_thermal_resistivity_at_300_K_m_K_per_kW": 7.5, "conductivity_at_300_K_with_part_of_the_scattering_W_per_m_K": {"the change of mass alone": 65.6, "the change of the bonds alone": 78.8}, "other_conductivities_W_per_m_K": {"across c, at 300 K": {"pure": 106, "with_defects": 58.6}, "along c, at 300 K": {"pure": 115, "with_defects": 62.7}, "at 200 K": {"pure": 188, "with_defects": 86.9}, "at 400 K": {"pure": 74.4, "with_defects": 46.0}, "at 600 K": {"pure": 43.9, "with_defects": 31.3}, "with boundaries that limit free paths to 20 nm, at 300 K": {"pure": 12.3, "with_defects": 9.6}, "with boundaries that limit free paths to 100 nm, at 300 K": {"pure": 33.9, "with_defects": 21.0}, "with boundaries that limit free paths to 1000 nm, at 300 K": {"pure": 76.4, "with_defects": 40.2}}, "below_which_half_of_the_heat_is_carried_by_relaxation_times_at_300_K": {"frequency_THz": {"pure": 2.6}, "free_path_nm": {"pure": 280}}, "mean_scattering_rates_of_phonons_at_300_K_per_ns": {"0.5 THz": {"by_the_defects": 0.02, "by_their_mass_alone": 0.012, "by_their_bonds_alone": 0.0075, "in_the_pure_crystal": 1.4}, "1 THz": {"by_the_defects": 0.31, "by_their_mass_alone": 0.18, "by_their_bonds_alone": 0.12, "in_the_pure_crystal": 3.1}, "1.5 THz": {"by_the_defects": 1.6, "by_their_mass_alone": 0.86, "by_their_bonds_alone": 0.65, "in_the_pure_crystal": 5.5}, "2 THz": {"by_the_defects": 4.8, "by_their_mass_alone": 2.5, "by_their_bonds_alone": 2.3, "in_the_pure_crystal": 11}, "3 THz": {"by_the_defects": 34, "by_their_mass_alone": 20, "by_their_bonds_alone": 25, "in_the_pure_crystal": 37}, "4 THz": {"by_the_defects": 58, "by_their_mass_alone": 50, "by_their_bonds_alone": 36, "in_the_pure_crystal": 23}}}, "lowest_resonance": {"frequency_THz": 4.8}, "the_guest's_neighbours": [{"to": "1 N", "distance_Å": 1.94, "stretching_constant_eV_per_Å2": 6.6}, {"to": "3 N", "distance_Å": 1.95, "stretching_constant_eV_per_Å2": 6.0}], "In's_neighbours_in_the_pure_crystal": [{"to": "4 N", "distance_Å": 2.16, "stretching_constant_eV_per_Å2": 6.8}], "principal_stiffnesses_against_moving_that_atom_alone_eV_per_Å2": {"Al": [15.9, 16.0, 16.0], "In in the pure crystal": [13.5, 14.2, 14.2]}}}, "agreement": "At 300 K, 1e20 of these defects per cm³ lower the mean conductivity by 46% in r²SCAN, 46% in HSE06 and 45% in PBEsol. So the methods agree closely on the added resistivity, whose largest value is 1.11 times the smallest. Beside that of the In that it replaces, the guest's mean stiffness is 15% higher in r²SCAN, 11% higher in HSE06 and 14% higher in PBEsol. In every method the change of mass alone scatters more than that of the bonds. The lowest resonance is at 5.0 THz in r²SCAN, 5.1 THz in HSE06 and 4.8 THz in PBEsol.", "structure": {"host": {"cell_in_Å": {"r²SCAN": {"a": 3.552, "c": 5.729}, "HSE06": {"a": 3.541, "c": 5.712}, "PBEsol": {"a": 3.538, "c": 5.716}}, "sites_in_r²SCAN": [["In", "2b", 0.3333, 0.6667, -0.0022], ["N", "2b", 0.3333, 0.6667, 0.3772]], "starting_structure": "a measured one from the Crystallography Open Database"}, "the_guest's_place_in_r²SCAN_as_fractions_of_the_cell": [0.333, 0.667, 0.0], "nearby_atoms_in_r²SCAN_in_Å_from_the_guest_with_x_along_a_and_y_in_the_plane_of_a_and_b": [["Al", 0.0, 0.0, 0.0], ["N", 0.0, 0.0, 1.94], ["N", 1.59, -0.92, -0.63], ["N", 0.0, 1.84, -0.63], ["N", -1.59, -0.92, -0.63], ["In", 1.74, -1.01, 2.8], ["In", 0.0, 2.01, 2.8], ["In", -1.74, -1.01, 2.8], ["In", 0.0, 2.01, -2.82], ["In", 1.74, -1.01, -2.82], ["In", -1.74, -1.01, -2.82], ["In", -1.75, 3.03, -0.01], ["In", 1.75, -3.02, -0.01], ["In", 3.49, 0.0, -0.01], ["In", 1.75, 3.02, -0.01], ["In", -3.49, 0.0, -0.01], ["In", -1.74, -3.03, -0.01], ["N", 0.0, 0.0, -3.59]]}, "notes": {"on all the methods": ["These values are for this defect alone, spread at random, with no clusters or precipitates. The higher concentrations may be far more than the crystal can dissolve.", "Spin–orbit coupling is left out.", "In r²SCAN, the added resistivity at 1e20 per cm³ changes by 1.8% without the finest mesh of wavevectors, by relaxation times, and by 2.3% if the second neighbours' own force constants come from the strain alone.", "The pure crystal's band gap closes, or nearly so, at Γ in PBEsol. The supercells' k-points avoid Γ, and have a gap.", "The pure crystal's own force constants and scattering rates were calculated once beforehand, in 780 core-hours, which the runs below leave out."]}, "run_times": ["r²SCAN relaxation in VASP, 3 runs (72 to 192 atoms): 242 to 4,007 s each on 32 vCPUs (AMD EPYC).", "r²SCAN relaxation in VASP (72 atoms): 209 s on 16 vCPUs (AMD EPYC).", "r²SCAN force constants in VASP, 3 runs (72 atoms): 579 to 2,740 s each on 16 vCPUs (AMD EPYC, Intel Xeon).", "the change in the force constants, and the supercell's stability, 4 runs: 1 to 3 s each on 4 vCPUs (AMD EPYC, Intel Xeon).", "r²SCAN force constants in VASP, 3 runs (192 atoms): 3,442 to 4,246 s each on 32 vCPUs (AMD EPYC, Intel Xeon).", "the T-matrix, and the Boltzmann equation in phono3py, 3 runs: 199 to 286 s each on 16 vCPUs (AMD EPYC, Intel Xeon).", "the scattering's phase shifts, for any resonances, 3 runs: 55 to 65 s each on 16 vCPUs (AMD EPYC).", "HSE06 relaxation in VASP (72 atoms): 697 s on 32 vCPUs (AMD EPYC).", "HSE06 force constants in VASP, 3 runs (72 atoms): 1,698 to 2,367 s each on 32 vCPUs (AMD EPYC, Intel Xeon).", "PBEsol relaxation in VASP (72 atoms): 146 s on 16 vCPUs (AMD EPYC).", "PBEsol force constants in VASP (72 atoms): 969 s on 16 vCPUs (Intel Xeon)."]}